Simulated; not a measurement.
{"formula": "AcCoSeO6", "space_group": "P312", "property": "band gap", "method": {"name": "HSE06, without phonons or spin–orbit coupling, but for the values that name the coupling", "program": "dft", "known_error": "In our tests on eight compounds of Cr, Fe, Co or Ni without moments, HSE06's gap was always wider than the measured one, by 0.5 to 2.3 eV, about as much as it lay above plain r²SCAN's."}, "notes": ["If this gap lies between the filled and the empty d levels of Co, HSE06 may overstate it, since in pyrite it sets such levels over 1 eV farther apart than GW does (Zhang and Jiang, 2021, Front. Chem. 9, 747972).", "HSE06's band edges were sought on its k-mesh, at points where the ground state's bands lie at or near their edges, and where its own levels pointed to a narrower gap. So a place that symmetry doesn't fix is usually taken from those bands, and is only rough.", "Coordinates of k are in the reciprocal axes of the conventional cell."], "structure": {"cell": {"a": 4.928, "c": 5.4}, "sites": [["Co", "1a", 0, 0, 0], ["Ac", "1d", "1/3", "2/3", 0.5], ["Se", "1e", "2/3", "1/3", 0], ["O", "6l", 0.3479, 0.0538, 0.8088]], "relaxed_in": "r²SCAN+U (U = 2.3 eV on Co)", "starting_structure": "a calculated one from the Alexandria database"}, "values": {"band_gap_eV": 4.19, "gap_type": "indirect", "valence_top_at": "K", "conduction_bottom_at": "Γ", "least_direct_gap_eV": 4.31, "least_direct_gap_at": "near k = (0.67, −0.33, 0.1)", "band_gap_with_spin_orbit_eV": 4.15}, "ground_state": {"method": "r²SCAN+U", "program": "dft", "energy_above_hull_meV_per_atom": 46, "band_gap_eV": 2.94, "band_gap_with_spin_orbit_eV": 2.9, "magnetic_order": "none"}, "notes_on_the_results": {"notes": ["The gap with spin–orbit coupling is HSE06's, less the 0.04 eV that the coupling takes from the gap in r²SCAN on this structure."]}, "run_times": {"this_property": ["HSE06 single point with band energies (9 atoms, 96 k-points, bands at 3 k-points): 44 s on 16 vCPUs (Intel Xeon).", "r²SCAN single point, 2 runs (9 atoms): 14 s (96 k-points) and 35 s (448 k-points) on 4 vCPUs (Intel Xeon).", "r²SCAN single point with band energies, 2 runs (9 atoms, 96 k-points): 12 s (bands at 20 k-points) and 47 s (bands at 97 k-points) on 4 vCPUs (Intel Xeon).", "r²SCAN+SOC single point with band energies (9 atoms, 96 k-points, with a search for the band edges over many further k-points): 57 s on 16 vCPUs (Intel Xeon).", "Together these used 34 vCPU-minutes.", "Of these, the runs added for a hybrid functional (methods run: HSE06) used 12 vCPU-minutes.", "Of these, the runs added for a study of the band edges with spin–orbit coupling (methods run: r²SCAN, r²SCAN+SOC) used 22 vCPU-minutes.", "A calculation may also rest on runs that weren't added for it."]}}